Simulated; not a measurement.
{"material": "amorphous Zn₄₀Al₃₁Ga₂₉ oxide", "nominal_atomic_percent": {"Al": 13.48, "Ga": 12.61, "O": 56.52, "Zn": 17.39}, "how_its_cells_were_made": "The learned potential PET-MAD-S 1.6 cooled 6 melts of about 100 atoms (starting temperature 3200 to 3500 K) at 69 to 76 K/ps, with its pressure corrected to DFT's, to 45% of their starting temperature, and then to 300 K in a few ps. VASP, in r²SCAN+rVV10 without spin, then relaxed each glass's atoms and volume at 0 K. Springs kept the hot anions from pairing. So fast a quench leaves more disorder than a real glass has, and the composition may really crystallise or unmix.", "cell": "Number 1 of 6. One cell's values scatter about the glass's.", "atoms_in_the_cell": {"Al": 13, "Ga": 13, "O": 56, "Zn": 17}, "structure": {"method": "A learned potential's quench, last relaxed in r²SCAN+rVV10 by our DFT code.", "cubic_cell_side_angstrom": 10.63, "positions_angstrom": {"Al": [[1.48, 4.02, 1.72], [1.31, 5.79, 7.51], [9.56, 5.12, 6.81], [6.97, 3.5, 3.2], [1.91, 8.98, 6.81], [8.12, 0.16, 3.27], [2.93, 9.79, 3.83], [9.83, 8.34, 6.58], [3.32, 1.39, 1.68], [3.18, 5.96, 10.26], [4.29, 10.33, 6.98], [8.62, 0.9, 0.13], [9.62, 4.81, 3.62]], "Ga": [[6.85, 8.76, 10.21], [0.98, 1.67, 10.33], [7.91, 7.71, 4.05], [6.55, 4.54, 6.58], [9.89, 10.56, 8.23], [0.1, 8.36, 3.4], [2.36, 6.35, 4.94], [5.41, 5.79, 4.37], [7.15, 8.51, 7.13], [9.23, 2.21, 5.78], [2.98, 7.01, 2.21], [5.48, 0.71, 4.06], [6.17, 6.07, 1.35]], "O": [[3.8, 8.52, 3.02], [0.7, 1.96, 5.54], [4.39, 6.44, 1.07], [6.78, 1.8, 3.41], [3.83, 0.57, 3.16], [1.76, 6.15, 9.15], [10.58, 8.19, 1.43], [9.07, 0.86, 4.61], [9.54, 5.84, 0.11], [5.45, 8.96, 6.88], [10.39, 6.66, 6.93], [1.98, 1.97, 8.84], [0.32, 8.9, 5.32], [0.62, 4.33, 3.21], [2.02, 5.58, 1.12], [4.37, 6.78, 9.1], [5.38, 3.72, 7.76], [8.19, 7.6, 5.87], [5.55, 6.14, 6.2], [8.53, 3.97, 2.56], [5.18, 9.33, 0.19], [5.81, 4.44, 2.28], [9.47, 4.18, 5.29], [3.69, 5.81, 3.8], [0.42, 9.2, 7.78], [1.28, 9.97, 3.19], [9.75, 1.65, 7.56], [4.61, 1.8, 0.54], [2.41, 8.03, 0.49], [8.75, 0.66, 1.77], [9.3, 6.53, 3.42], [0.15, 4.33, 7.78], [10.2, 0.45, 9.99], [6.57, 4.35, 4.72], [8.05, 5.01, 7.69], [8.94, 9.1, 3.45], [8.3, 2.56, 10.22], [2.42, 7.25, 6.6], [7.18, 7.74, 1.09], [7.45, 10.5, 9.92], [4.82, 0.91, 8.35], [2.92, 9.88, 5.61], [1.93, 4.89, 5.99], [0.41, 3.16, 0.62], [6.38, 6.96, 3.32], [2.05, 0.61, 0.77], [6.51, 9.9, 3.5], [6.79, 5.2, 10.47], [2.85, 3.01, 2.14], [8.66, 9.61, 7.25], [7.59, 2.69, 6.63], [1.52, 7.14, 3.53], [5.02, 0.87, 5.79], [3.8, 4.25, 10.06], [7.33, 7.72, 8.8], [3.13, 9.43, 8.06]], "Zn": [[3.81, 2.51, 9.13], [1.26, 9.54, 1.08], [4.38, 7.28, 7.26], [1.37, 3.53, 4.77], [8.36, 2.94, 8.42], [8.98, 7.16, 1.47], [0.69, 6.77, 0.08], [0.92, 2.59, 7.44], [8.16, 6.05, 9.4], [3.63, 8.67, 9.76], [9.16, 3.93, 0.66], [4.48, 3.73, 1.16], [5.58, 0.55, 10.14], [0.29, 0.23, 4.65], [5.93, 1.91, 7.12], [5.41, 5.05, 9.16], [5.53, 8.8, 2.2]]}}, "density": {"method": "The volume that VASP's r²SCAN+rVV10 gave after the learned potential's quench.", "known_error": "It was 4% from the measured density (root mean square) in 45 oxide glasses and dense films.", "g_per_cm3": 4.51}, "thermal_conductivity": {"method": "Calculated by the harmonic theory of Allen and Feldman, in r²SCAN+rVV10 without spin, by our plane-wave PAW DFT code. That relaxed the cell's atoms again at its volume, to 0.003 eV/Å, and found its force constants by perturbation theory, at 500 eV and Γ. They were interpolated to 4×4×4 wavevectors, with the long-ranged forces of the Born charges. A mode's diffusivity sums its couplings to the others by the heat flux, and we gave that sum's delta function a Gaussian's standard deviation of 1.2 meV, which is four spacings of the lower half of the modes. The modes have Bose–Einstein statistics, and the structure is frozen at every temperature. Anharmonicity, the long free paths of sound waves, any electrons' heat and a film's interfaces are left out.", "known_error": "It usually reads low, and it failed its check on films. For about 55 bulk oxide glasses at room temperature, it gave a median 0.8 of the measured value, and 0.65 to 1.1 for eight in ten. About a quarter of those were measured as diffusivities, which we multiplied by our own heat capacities. For 19 oxide and nitride films the median was 0.8 too, but that range was 0.5 to 1.6, and it predicted the changes between one laboratory's films no better than assuming none. In–Zn and In–Ga–Zn oxides read 0.45 to 0.75, and no oxide of Hf or Zr could be checked. Other temperatures are nearly unchecked, and the cold values can be much lower still, as Si₃N₄'s was at 100 K.", "at_300_k_w_per_m_k": 0.834, "along_x_y_and_z_at_300_k_w_per_m_k": [0.883, 0.802, 0.817], "by_temperature_w_per_m_k": {"100 K": 0.44, "150 K": 0.595, "200 K": 0.703, "250 K": 0.779, "300 K": 0.834, "400 K": 0.904, "500 K": 0.943, "600 K": 0.966}}, "dielectric_response": {"method": "Perturbation theory in r²SCAN+rVV10 by our DFT code, on a shifted 2×2×2 mesh, with the ions' part from the harmonic modes at Γ. One soft mode can dominate that part in a cell.", "known_error": "These weren't themselves checked against measurements. In 356 oxide cells both constants were a median 2% above those of a method in VASP, whose static constant erred by about 25% against measured oxides. That one was 1.6 to 1.8 times too high for five of nine films with much La or Zr, and only 0.4 to 0.6 of the four highest measured constants, those of Nb₂O₅, SrTa₂O₆, LaLuO₃ and a bismuth borate.", "electronic_dielectric_constant": 3.31, "static_dielectric_constant": 10.1, "mean_born_charges_e": {"Al": 2.75, "Ga": 2.83, "O": -1.92, "Zn": 2.05}}, "run_times": ["r²SCAN+rVV10 relaxation, perturbation theory with a field and Allen–Feldman sums in our DFT code (99 atoms): 462 s on 16 vCPUs (AMD EPYC)."]}